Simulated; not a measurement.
{"formula": "Mg3NbPd12", "space_group": "P4/mmm", "property": "Bader charges", "method": {"name": "r²SCAN, with Bader's analysis of the density", "program": "our DFT code", "known_error": "In our tests on over 100 crystals, our DFT code's and VASP's mean charges of an element differed by 0.01 e in the median, and by about 0.3 e at most, in perchlorates, where our DFT code's match a calculation with all the electrons."}, "notes": ["Sites are numbered by element in the order of the structure's list, and are given only where an element's atoms differ by 0.05 e or more.", "A Bader charge is not an oxidation state: in a salt it's usually smaller, and in an alloy it also counts how the atoms share the space.", "Our own script averages the atoms' charges, and gives any maximum of the density on a bond between two like atoms of a non-metal or metalloid to those atoms.", "Electrons between the atoms, as in an electride, count as an atom's unless the density has a maximum there."], "structure": {"cell": {"a": 3.93, "c": 15.763}, "sites": [["Mg", "1a", 0, 0, 0], ["Mg", "2g", 0, 0, 0.2483], ["Nb", "1b", 0, 0, 0.5], ["Pd", "1c", 0.5, 0.5, 0], ["Pd", "1d", 0.5, 0.5, 0.5], ["Pd", "2h", 0.5, 0.5, 0.2517], ["Pd", "4i", 0, 0.5, 0.125], ["Pd", "4i", 0, 0.5, 0.3785]], "relaxed_in": "r²SCAN", "starting_structure": "a calculated one from the Alexandria database"}, "values": {"mean_charges_e": {"Mg": 1.61, "Nb": 1.55, "Pd": -0.53}, "charges_of_unlike_sites_e": {"Pd1": -0.55, "Pd2": -0.44, "Pd3": -0.59, "Pd4": -0.55, "Pd5": -0.51}, "mean_basin_volumes_Å3": {"Mg": 5.4, "Nb": 12.5, "Pd": 17.9}}, "ground_state": {"method": "r²SCAN", "program": "our DFT code", "energy_above_hull_meV_per_atom": 18, "magnetic_order": "none"}, "run_times": {"this_property": ["Our DFT code, r²SCAN single point with Bader charges (16 atoms, 864 k-points): 18 s on 16 vCPUs (AMD EPYC)."]}}